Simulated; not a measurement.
{"material": "amorphous Ga₀.₉Ti₀.₁O₁.₁₃N₀.₂₈ on Ge", "family": "amorphous insulators on silicon, germanium and other cubic channels", "design": {"channel": "Ge", "host": "Ga", "guest": "Ti", "share": 0.1, "nitrogen": 0.2}, "what": "one periodic stack of amorphous Ga₀.₉Ti₀.₁O₁.₁₃N₀.₂₈ and Ge(001), with two interfaces", "formula": "Ga57Ti6Ge88N21O82", "method": "A stack is periodic, with two abrupt interfaces on Ge(001), and has no native oxide, interlayer, hydrogen or fixed charge. The insulator has just enough extra anions to take the electrons of the faces' cut bonds. The insulator was melted and quenched between the faces by the learned potential PET-MAD, with every mass set to 25 u, under restraints that keep the channel whole, its back bonds free of anions, the anions apart and the film unpolarised. Then r²SCAN relaxed it for up to about eight steps at one k-point, with the channel's inner planes held, and lined up the two sides by the potentials at their atoms. The insulator's edges are medians over 6 cells of the glass alone, which PET-MAD quenched and r²SCAN relaxed. They are from PBE0 with 1/ε∞ of exact exchange, in one snapshot of PET-MAD's zero-point and 300 K vibrations. The channel's edges are HSE06's at r²SCAN's lattice, with the valence edge raised as spin–orbit coupling raises r²SCAN's. The code is our DFT code, but for the channel's lattice and spin–orbit shift and the glass's ε∞, which are VASP's.", "check_against_measurements": {"summary": "This method failed its check, against internal photoemission from one group on 12 channels and photoemission from seven groups on silicon. Between channels, a change in the insulator's conduction edge over the channel's valence edge was 0.68 eV off (root mean square), where 0.5 was allowed and predicting no change gives 0.70. A change of insulator was 0.69 eV off for electrons, against 0.64, and 0.87 for holes, against 0.92. Without silica, both were about twice as far off as predicting no change. Against internal photoemission, the conduction edges of insulators other than silica lay 0.5 eV too low on silicon, on average, and 0.5 eV too high on germanium. Barriers for holes were 0.7 eV too high on average, and Al₂O₃'s and HfO₂'s on silicon 0.9 to 2.3 eV too high. Nine of the alloy channels weren't compared, SiGe among them. The channel's gap, which the barrier for electrons subtracts, is unchecked, as are the density, the permittivity and the bonds.", "properties": {}}, "caveats": ["The potential feels no long-range field, and it sets where the ions near the interface end up, and so the interface's dipole. Melting eight pairs again in r²SCAN moved their mean barriers by up to 0.7 eV, and the standard errors leave that out.", "A stack has a gap if r²SCAN gives it over 0.3 eV at its one k-point. The others are averaged in, and the mean is unsound if they are the majority.", "By our own rule, a cell is partly crystallised if its cations' strongest Bragg peak is over half a perfect crystal's. Glassy ones have 0.15 to 0.4 of it, and some lie between.", "The hybrid's gaps of these glasses can miss those of real films by about 2 eV either way. Silica's is 9.9 eV against a measured 8.9 (Afanas'ev and Stesmans, 2000)."], "this_stack": {"electron_barrier_ev": 0.407, "hole_barrier_ev": 2.935, "r2scan_gap_at_one_k_point_ev": 0.875}, "mean_of_all_stacks": {"electron_barrier_ev": 0.515, "hole_barrier_ev": 2.828, "percent_with_a_gap": 90.0}, "partly_crystallised": false, "strongest_bragg_peak_of_the_cations": 0.241, "mean_atom_of_the_channel_faces": {"bonds_to_insulator_anions": 2.062, "bonds_to_insulator_cations": 0.125, "bonds_along_the_face": 0.0, "share_with_under_four_bonds": 0.0}, "largest_force_left_ev_angstrom": 0.082, "quench_ps": 14.4, "structure_from_learned_potential": {"lattice_angstrom": [[11.361, 0.0, 0.0], [0.0, 11.361, 0.0], [0.0, 0.0, 32.565]], "sites_fractional": [["Ge", 0.0366, 0.0286, 0.444], ["Ge", 0.2428, 0.2425, 0.4395], ["Ge", 0.0069, 0.5444, 0.4362], ["Ge", 0.2941, 0.7826, 0.4353], ["Ge", 0.4858, 0.0097, 0.433], ["Ge", 0.7667, 0.223, 0.4368], ["Ge", 0.54, 0.5162, 0.4326], ["Ge", 0.7243, 0.7479, 0.4341], ["Ge", 0.1294, 0.3921, 0.3991], ["Ge", 0.3692, 0.1359, 0.3896], ["Ge", 0.1339, 0.8807, 0.3973], ["Ge", 0.3927, 0.6303, 0.3928], ["Ge", 0.6404, 0.3623, 0.3928], ["Ge", 0.9035, 0.1265, 0.3917], ["Ge", 0.6243, 0.8925, 0.3918], ["Ge", 0.8687, 0.6374, 0.3904], ["Ge", 0.015, 0.2634, 0.3499], ["Ge", 0.2482, 0.0024, 0.349], ["Ge", 0.0047, 0.7584, 0.3506], ["Ge", 0.2557, 0.5067, 0.3518], ["Ge", 0.5028, 0.255, 0.3488], ["Ge", 0.7609, 0.008, 0.3499], ["Ge", 0.5071, 0.7582, 0.3483], ["Ge", 0.7518, 0.4993, 0.3489], ["Ge", 0.125, 0.125, 0.3053], ["Ge", 0.375, 0.375, 0.3053], ["Ge", 0.125, 0.625, 0.3053], ["Ge", 0.375, 0.875, 0.3053], ["Ge", 0.625, 0.125, 0.3053], ["Ge", 0.875, 0.375, 0.3053], ["Ge", 0.625, 0.625, 0.3053], ["Ge", 0.875, 0.875, 0.3053], ["Ge", 0.0, 0.0, 0.2617], ["Ge", 0.25, 0.25, 0.2617], ["Ge", 0.0, 0.5, 0.2617], ["Ge", 0.25, 0.75, 0.2617], ["Ge", 0.5, 0.0, 0.2617], ["Ge", 0.75, 0.25, 0.2617], ["Ge", 0.5, 0.5, 0.2617], ["Ge", 0.75, 0.75, 0.2617], ["Ge", 0.125, 0.375, 0.218], ["Ge", 0.375, 0.125, 0.218], ["Ge", 0.125, 0.875, 0.218], ["Ge", 0.375, 0.625, 0.218], ["Ge", 0.625, 0.375, 0.218], ["Ge", 0.875, 0.125, 0.218], ["Ge", 0.625, 0.875, 0.218], ["Ge", 0.875, 0.625, 0.218], ["Ge", 0.0, 0.25, 0.1744], ["Ge", 0.25, 0.0, 0.1744], ["Ge", 0.0, 0.75, 0.1744], ["Ge", 0.25, 0.5, 0.1744], ["Ge", 0.5, 0.25, 0.1744], ["Ge", 0.75, 0.0, 0.1744], ["Ge", 0.5, 0.75, 0.1744], ["Ge", 0.75, 0.5, 0.1744], ["Ge", 0.125, 0.125, 0.1308], ["Ge", 0.375, 0.375, 0.1308], ["Ge", 0.125, 0.625, 0.1308], ["Ge", 0.375, 0.875, 0.1308], ["Ge", 0.625, 0.125, 0.1308], ["Ge", 0.875, 0.375, 0.1308], ["Ge", 0.625, 0.625, 0.1308], ["Ge", 0.875, 0.875, 0.1308], ["Ge", 0.0084, 0.9988, 0.0865], ["Ge", 0.25, 0.2463, 0.0871], ["Ge", 0.0077, 0.4951, 0.085], ["Ge", 0.2525, 0.7474, 0.0855], ["Ge", 0.5017, 0.0005, 0.0875], ["Ge", 0.748, 0.252, 0.0849], ["Ge", 0.5096, 0.4973, 0.0849], ["Ge", 0.7598, 0.7404, 0.0852], ["Ge", 0.1125, 0.3485, 0.0418], ["Ge", 0.3839, 0.1295, 0.0434], ["Ge", 0.1444, 0.8871, 0.0409], ["Ge", 0.3809, 0.6215, 0.0426], ["Ge", 0.6385, 0.3814, 0.0354], ["Ge", 0.8806, 0.1249, 0.0446], ["Ge", 0.6218, 0.8648, 0.0474], ["Ge", 0.8999, 0.629, 0.037], ["Ge", 0.9329, 0.2438, 0.9835], ["Ge", 0.3008, 0.9805, 0.9953], ["Ge", 0.0071, 0.7963, 0.9918], ["Ge", 0.2654, 0.4681, 0.0078], ["Ge", 0.4779, 0.2745, 0.9968], ["Ge", 0.7651, 0.9729, 0.008], ["Ge", 0.4986, 0.7573, 0.9984], ["Ge", 0.7984, 0.489, 0.9881], ["O", 0.8835, 0.8377, 0.556], ["O", 0.9047, 0.1545, 0.5935], ["N", 0.1961, 0.7961, 0.6381], ["O", 0.8051, 0.528, 0.6241], ["Ga", 0.6347, 0.7354, 0.7711], ["Ga", 0.0495, 0.8961, 0.5465], ["O", 0.4763, 0.4454, 0.4737], ["Ga", 0.2931, 0.4138, 0.9263], ["Ga", 0.8425, 0.3688, 0.6162], ["O", 0.752, 0.0712, 0.4544], ["O", 0.3128, 0.2513, 0.4925], ["O", 0.5387, 0.6363, 0.8696], ["N", 0.3666, 0.3742, 0.9761], ["O", 0.1606, 0.4926, 0.5014], ["Ga", 0.0885, 0.7483, 0.8978], ["Ga", 0.6415, 0.2475, 0.8005], ["Ga", 0.053, 0.2443, 0.8866], ["O", 0.9863, 0.8498, 0.7125], ["O", 0.2271, 0.9723, 0.6913], ["O", 0.0072, 0.3692, 0.6179], ["Ga", 0.5491, 0.8892, 0.6903], ["Ga", 0.4446, 0.341, 0.5131], ["Ga", 0.17, 0.3622, 0.8046], ["Ga", 0.8274, 0.4515, 0.5083], ["Ga", 0.0512, 0.759, 0.6676], ["Ga", 0.8829, 0.1055, 0.7669], ["Ga", 0.564, 0.075, 0.5269], ["Ga", 0.1492, 0.651, 0.5007], ["Ga", 0.7549, 0.2878, 0.7], ["O", 0.3047, 0.2695, 0.8236], ["Ga", 0.8252, 0.8458, 0.8378], ["Ga", 0.1059, 0.0294, 0.9294], ["O", 0.4096, 0.8068, 0.7093], ["Ti", 0.4757, 0.2161, 0.7211], ["N", 0.112, 0.0939, 0.875], ["Ga", 0.2636, 0.4322, 0.7233], ["O", 0.9584, 0.9742, 0.7965], ["Ga", 0.3569, 0.1147, 0.8174], ["N", 0.8056, 0.2154, 0.8106], ["O", 0.1766, 0.531, 0.5898], ["O", 0.3383, 0.7071, 0.821], ["O", 0.314, 0.0719, 0.6144], ["N", 0.7297, 0.0764, 0.5427], ["Ga", 0.2017, 0.4175, 0.5469], ["N", 0.1326, 0.1439, 0.4633], ["O", 0.766, 0.9652, 0.631], ["Ga", 0.7314, 0.2426, 0.5296], ["N", 0.7742, 0.771, 0.8913], ["Ga", 0.8753, 0.5818, 0.6728], ["Ga", 0.5849, 0.0188, 0.8591], ["O", 0.876, 0.9944, 0.8776], ["Ga", 0.0481, 0.2165, 0.6005], ["Ga", 0.6779, 0.1559, 0.9432], ["O", 0.2632, 0.5933, 0.7274], ["N", 0.7864, 0.3116, 0.4816], ["Ga", 0.3639, 0.6365, 0.872], ["O", 0.5727, 0.456, 0.6013], ["Ti", 0.2194, 0.6611, 0.7759], ["N", 0.5243, 0.8636, 0.7826], ["Ga", 0.8539, 0.891, 0.9255], ["Ti", 0.6145, 0.9957, 0.7732], ["O", 0.4038, 0.8687, 0.9782], ["O", 0.3911, 0.9016, 0.4579], ["Ga", 0.1876, 0.1727, 0.7343], ["Ga", 0.5189, 0.8049, 0.5824], ["N", 0.002, 0.6082, 0.9069], ["O", 0.3239, 0.975, 0.845], ["Ga", 0.3425, 0.8788, 0.5217], ["Ga", 0.627, 0.5342, 0.8344], ["O", 0.2031, 0.5327, 0.961], ["O", 0.5715, 0.7103, 0.9548], ["O", 0.3499, 0.4814, 0.881], ["Ga", 0.6855, 0.5674, 0.5881], ["O", 0.6333, 0.6321, 0.4536], ["N", 0.8051, 0.7542, 0.7891], ["O", 0.3658, 0.7566, 0.563], ["O", 0.8055, 0.3632, 0.5596], ["O", 0.8508, 0.6556, 0.7212], ["N", 0.0267, 0.8672, 0.938], ["O", 0.5203, 0.2824, 0.6776], ["O", 0.0735, 0.9727, 0.5964], ["Ga", 0.4605, 0.0135, 0.6064], ["Ga", 0.8155, 0.1426, 0.8635], ["O", 0.9449, 0.4071, 0.9734], ["Ga", 0.7689, 0.7358, 0.5315], ["Ga", 0.5689, 0.2876, 0.6228], ["O", 0.7574, 0.825, 0.484], ["O", 0.5596, 0.3803, 0.8235], ["Ga", 0.9031, 0.619, 0.7748], ["O", 0.8888, 0.2767, 0.8852], ["Ga", 0.8274, 0.8276, 0.7325], ["Ti", 0.3174, 0.9273, 0.7353], ["N", 0.5023, 0.8853, 0.8821], ["O", 0.2085, 0.9788, 0.5277], ["O", 0.6383, 0.2579, 0.742], ["O", 0.5215, 0.0355, 0.7192], ["Ti", 0.187, 0.9938, 0.6353], ["O", 0.2713, 0.4916, 0.801], ["Ga", 0.8796, 0.3696, 0.8324], ["O", 0.884, 0.2255, 0.7276], ["O", 0.2652, 0.7575, 0.8985], ["Ti", 0.7577, 0.1034, 0.6064], ["O", 0.0456, 0.3412, 0.8369], ["O", 0.1499, 0.2551, 0.556], ["O", 0.8548, 0.852, 0.9889], ["O", 0.8679, 0.4219, 0.6944], ["O", 0.0197, 0.8198, 0.8517], ["Ga", 0.6049, 0.7592, 0.9023], ["O", 0.756, 0.5375, 0.9402], ["O", 0.5598, 0.2483, 0.5368], ["N", 0.2646, 0.0145, 0.9427], ["N", 0.4775, 0.951, 0.5499], ["O", 0.7461, 0.5744, 0.5333], ["Ga", 0.1146, 0.4786, 0.6395], ["N", 0.6726, 0.7383, 0.5824], ["O", 0.3164, 0.1933, 0.6982], ["O", 0.4, 0.3538, 0.7479], ["O", 0.522, 0.1016, 0.4734], ["O", 0.3987, 0.3121, 0.6138], ["O", 0.0447, 0.589, 0.6715], ["Ga", 0.0716, 0.9255, 0.7543], ["Ga", 0.9673, 0.3659, 0.7372], ["Ga", 0.4083, 0.4767, 0.6038], ["O", 0.9745, 0.9727, 0.4949], ["O", 0.7719, 0.9939, 0.7459], ["O", 0.9347, 0.5443, 0.4844], ["Ga", 0.0572, 0.4853, 0.9376], ["O", 0.137, 0.1652, 0.6435], ["O", 0.302, 0.0806, 0.7648], ["Ga", 0.8386, 0.6086, 0.8979], ["Ga", 0.3438, 0.9137, 0.9055], ["O", 0.0663, 0.6353, 0.7813], ["Ga", 0.0317, 0.9808, 0.8479], ["O", 0.0569, 0.0843, 0.7417], ["N", 0.7355, 0.2634, 0.6414], ["Ga", 0.4051, 0.3946, 0.805], ["O", 0.7075, 0.965, 0.8252], ["N", 0.5306, 0.1148, 0.8096], ["O", 0.7381, 0.0024, 0.9536], ["O", 0.7832, 0.5072, 0.8523], ["O", 0.595, 0.5877, 0.7831], ["O", 0.9016, 0.7415, 0.6433], ["Ga", 0.2847, 0.2453, 0.6465], ["O", 0.3638, 0.4397, 0.5495], ["N", 0.1349, 0.3349, 0.7465], ["O", 0.2341, 0.4008, 0.6662], ["O", 0.7807, 0.253, 0.9687], ["O", 0.5276, 0.1856, 0.9562], ["Ga", 0.3543, 0.761, 0.6581], ["O", 0.0985, 0.6687, 0.4469], ["O", 0.1402, 0.3553, 0.916], ["O", 0.6654, 0.1379, 0.887], ["O", 0.6659, 0.8024, 0.7151], ["Ga", 0.8081, 0.8238, 0.609], ["Ga", 0.2305, 0.6947, 0.5904], ["Ga", 0.8092, 0.9905, 0.4996], ["N", 0.4835, 0.8685, 0.6364], ["N", 0.2107, 0.837, 0.7627], ["Ga", 0.1988, 0.1398, 0.5166], ["O", 0.2796, 0.7478, 0.4885], ["O", 0.0169, 0.161, 0.9488], ["O", 0.5786, 0.1238, 0.6093], ["Ga", 0.4209, 0.8479, 0.8272], ["O", 0.1165, 0.7422, 0.5475], ["O", 0.8993, 0.4535, 0.7805], ["O", 0.3685, 0.6182, 0.6275]]}, "structure_after_r2scan": {"lattice_angstrom": [[11.361, 0.0, 0.0], [0.0, 11.361, 0.0], [0.0, 0.0, 32.565]], "sites_fractional": [["Ge", 0.0217, 0.0179, 0.4433], ["Ge", 0.2254, 0.2332, 0.439], ["Ge", 0.9918, 0.5352, 0.4361], ["Ge", 0.2846, 0.7745, 0.4349], ["Ge", 0.472, 0.0015, 0.4326], ["Ge", 0.7548, 0.2165, 0.4363], ["Ge", 0.5298, 0.5081, 0.4349], ["Ge", 0.7129, 0.7411, 0.4333], ["Ge", 0.121, 0.3887, 0.3997], ["Ge", 0.3588, 0.1313, 0.39], ["Ge", 0.1254, 0.8725, 0.3977], ["Ge", 0.3864, 0.6239, 0.3938], ["Ge", 0.6291, 0.3561, 0.3935], ["Ge", 0.8946, 0.1232, 0.3923], ["Ge", 0.6166, 0.8895, 0.3923], ["Ge", 0.8592, 0.6317, 0.3901], ["Ge", 0.0107, 0.258, 0.3499], ["Ge", 0.2414, 0.9967, 0.3487], ["Ge", 0.999, 0.7523, 0.3501], ["Ge", 0.2506, 0.5021, 0.3514], ["Ge", 0.4954, 0.2492, 0.3483], ["Ge", 0.7557, 0.004, 0.3497], ["Ge", 0.5024, 0.7529, 0.3484], ["Ge", 0.7439, 0.4928, 0.3486], ["Ge", 0.125, 0.125, 0.3053], ["Ge", 0.375, 0.375, 0.3053], ["Ge", 0.125, 0.625, 0.3053], ["Ge", 0.375, 0.875, 0.3053], ["Ge", 0.625, 0.125, 0.3053], ["Ge", 0.875, 0.375, 0.3053], ["Ge", 0.625, 0.625, 0.3053], ["Ge", 0.875, 0.875, 0.3053], ["Ge", 0.0, 0.0, 0.2617], ["Ge", 0.25, 0.25, 0.2617], ["Ge", 0.0, 0.5, 0.2617], ["Ge", 0.25, 0.75, 0.2617], ["Ge", 0.5, 0.0, 0.2617], ["Ge", 0.75, 0.25, 0.2617], ["Ge", 0.5, 0.5, 0.2617], ["Ge", 0.75, 0.75, 0.2617], ["Ge", 0.125, 0.375, 0.218], ["Ge", 0.375, 0.125, 0.218], ["Ge", 0.125, 0.875, 0.218], ["Ge", 0.375, 0.625, 0.218], ["Ge", 0.625, 0.375, 0.218], ["Ge", 0.875, 0.125, 0.218], ["Ge", 0.625, 0.875, 0.218], ["Ge", 0.875, 0.625, 0.218], ["Ge", 0.0, 0.25, 0.1744], ["Ge", 0.25, 0.0, 0.1744], ["Ge", 0.0, 0.75, 0.1744], ["Ge", 0.25, 0.5, 0.1744], ["Ge", 0.5, 0.25, 0.1744], ["Ge", 0.75, 0.0, 0.1744], ["Ge", 0.5, 0.75, 0.1744], ["Ge", 0.75, 0.5, 0.1744], ["Ge", 0.125, 0.125, 0.1308], ["Ge", 0.375, 0.375, 0.1308], ["Ge", 0.125, 0.625, 0.1308], ["Ge", 0.375, 0.875, 0.1308], ["Ge", 0.625, 0.125, 0.1308], ["Ge", 0.875, 0.375, 0.1308], ["Ge", 0.625, 0.625, 0.1308], ["Ge", 0.875, 0.875, 0.1308], ["Ge", 0.0059, 0.9994, 0.0871], ["Ge", 0.2478, 0.2473, 0.0878], ["Ge", 0.0075, 0.4933, 0.0853], ["Ge", 0.2512, 0.746, 0.0864], ["Ge", 0.4996, 0.0, 0.0885], ["Ge", 0.7449, 0.252, 0.0856], ["Ge", 0.507, 0.4975, 0.0849], ["Ge", 0.7581, 0.7405, 0.0855], ["Ge", 0.1031, 0.3399, 0.0425], ["Ge", 0.3773, 0.1251, 0.0447], ["Ge", 0.1357, 0.8812, 0.0423], ["Ge", 0.3706, 0.6141, 0.0423], ["Ge", 0.6292, 0.3746, 0.0353], ["Ge", 0.8717, 0.1195, 0.0456], ["Ge", 0.6126, 0.8603, 0.0479], ["Ge", 0.8926, 0.6213, 0.0372], ["Ge", 0.914, 0.2298, 0.9838], ["Ge", 0.2858, 0.9779, 0.998], ["Ge", 0.993, 0.7904, 0.9947], ["Ge", 0.2535, 0.4579, 0.0088], ["Ge", 0.4674, 0.2664, 0.9976], ["Ge", 0.7539, 0.9675, 0.0087], ["Ge", 0.4873, 0.7512, 0.0003], ["Ge", 0.7855, 0.4817, 0.9904], ["O", 0.8598, 0.8227, 0.5568], ["O", 0.8793, 0.1377, 0.5948], ["N", 0.1663, 0.7811, 0.639], ["O", 0.775, 0.5125, 0.6256], ["Ga", 0.6028, 0.7155, 0.7736], ["Ga", 0.023, 0.8848, 0.5452], ["O", 0.4793, 0.4454, 0.4802], ["Ga", 0.2734, 0.3951, 0.9273], ["Ga", 0.8136, 0.3538, 0.617], ["O", 0.7345, 0.0641, 0.4533], ["O", 0.2934, 0.2453, 0.4924], ["O", 0.5186, 0.6175, 0.8722], ["N", 0.3524, 0.3624, 0.977], ["O", 0.147, 0.4854, 0.5006], ["Ga", 0.0768, 0.7309, 0.901], ["Ga", 0.6142, 0.228, 0.801], ["Ga", 0.027, 0.2274, 0.8884], ["O", 0.9541, 0.8304, 0.7144], ["O", 0.1832, 0.9595, 0.6931], ["O", 0.9786, 0.3551, 0.6182], ["Ga", 0.5175, 0.8726, 0.6918], ["Ga", 0.4235, 0.3334, 0.5135], ["Ga", 0.1408, 0.3416, 0.8059], ["Ga", 0.8088, 0.4383, 0.5086], ["Ga", 0.0216, 0.7437, 0.6686], ["Ga", 0.8548, 0.0856, 0.7679], ["Ga", 0.5393, 0.0608, 0.5279], ["Ga", 0.1322, 0.6433, 0.4998], ["Ga", 0.7258, 0.2689, 0.7], ["O", 0.276, 0.2505, 0.8241], ["Ga", 0.7938, 0.8358, 0.837], ["Ga", 0.0903, 0.0145, 0.9294], ["O", 0.3747, 0.7942, 0.7099], ["Ti", 0.4463, 0.1992, 0.7221], ["N", 0.0882, 0.0795, 0.8752], ["Ga", 0.2326, 0.4135, 0.7252], ["O", 0.9253, 0.9446, 0.8003], ["Ga", 0.3271, 0.096, 0.8174], ["N", 0.7791, 0.1945, 0.8111], ["O", 0.1471, 0.5184, 0.5901], ["O", 0.3091, 0.6882, 0.824], ["O", 0.2874, 0.0488, 0.6169], ["N", 0.7053, 0.0647, 0.5423], ["Ga", 0.1774, 0.4074, 0.5464], ["N", 0.1142, 0.1363, 0.463], ["O", 0.7356, 0.9497, 0.6298], ["Ga", 0.7032, 0.2317, 0.5292], ["N", 0.7558, 0.7556, 0.8915], ["Ga", 0.8462, 0.5644, 0.6739], ["Ga", 0.5534, 0.004, 0.8604], ["O", 0.8562, 0.971, 0.8773], ["Ga", 0.0212, 0.2046, 0.5994], ["Ga", 0.661, 0.1422, 0.9432], ["O", 0.232, 0.5742, 0.7306], ["N", 0.7659, 0.2999, 0.4828], ["Ga", 0.3455, 0.617, 0.8741], ["O", 0.5467, 0.4425, 0.6023], ["Ti", 0.1875, 0.6404, 0.7789], ["N", 0.4965, 0.8441, 0.7859], ["Ga", 0.8374, 0.8734, 0.9265], ["Ti", 0.5844, 0.9752, 0.7741], ["O", 0.3892, 0.8623, 0.9791], ["O", 0.3783, 0.892, 0.4572], ["Ga", 0.1551, 0.1517, 0.7352], ["Ga", 0.4924, 0.7877, 0.5832], ["N", 0.9842, 0.5936, 0.909], ["O", 0.2961, 0.9596, 0.8443], ["Ga", 0.319, 0.8673, 0.5228], ["Ga", 0.6026, 0.5127, 0.8367], ["O", 0.1865, 0.5163, 0.9614], ["O", 0.5563, 0.7028, 0.9561], ["O", 0.3311, 0.4603, 0.8812], ["Ga", 0.6614, 0.5519, 0.5874], ["O", 0.6241, 0.6258, 0.4538], ["N", 0.774, 0.7349, 0.7904], ["O", 0.3365, 0.7447, 0.565], ["O", 0.7771, 0.3499, 0.5606], ["O", 0.8177, 0.635, 0.7225], ["N", 0.0106, 0.8519, 0.9399], ["O", 0.491, 0.2616, 0.678], ["O", 0.0463, 0.9575, 0.5957], ["Ga", 0.4349, 0.9961, 0.6073], ["Ga", 0.791, 0.1183, 0.8632], ["O", 0.927, 0.3929, 0.9751], ["Ga", 0.7448, 0.7241, 0.531], ["Ga", 0.5408, 0.2721, 0.6231], ["O", 0.7391, 0.8169, 0.4843], ["O", 0.5326, 0.3606, 0.8248], ["Ga", 0.8704, 0.5981, 0.7761], ["O", 0.861, 0.2534, 0.886], ["Ga", 0.795, 0.8058, 0.7334], ["Ti", 0.2782, 0.9092, 0.7353], ["N", 0.4782, 0.8673, 0.884], ["O", 0.1878, 0.97, 0.528], ["O", 0.6087, 0.2402, 0.7426], ["O", 0.4933, 0.0186, 0.7211], ["Ti", 0.1553, 0.9789, 0.6355], ["O", 0.2407, 0.472, 0.803], ["Ga", 0.8519, 0.3487, 0.8336], ["O", 0.8533, 0.2054, 0.728], ["O", 0.2555, 0.7331, 0.9052], ["Ti", 0.7307, 0.0885, 0.6058], ["O", 0.0173, 0.326, 0.8389], ["O", 0.125, 0.245, 0.5556], ["O", 0.841, 0.8436, 0.9914], ["O", 0.8399, 0.4034, 0.6949], ["O", 0.0302, 0.8009, 0.8533], ["Ga", 0.5872, 0.7437, 0.9028], ["O", 0.7407, 0.5267, 0.9423], ["O", 0.5335, 0.2357, 0.5383], ["N", 0.2469, 0.0007, 0.9447], ["N", 0.4538, 0.9359, 0.5511], ["O", 0.7318, 0.5623, 0.5343], ["Ga", 0.0857, 0.4643, 0.6397], ["N", 0.6468, 0.7233, 0.5818], ["O", 0.2858, 0.176, 0.6993], ["O", 0.3706, 0.3367, 0.7494], ["O", 0.5015, 0.0905, 0.4747], ["O", 0.3693, 0.2989, 0.6155], ["O", 0.0151, 0.5742, 0.6718], ["Ga", 0.0363, 0.9014, 0.7576], ["Ga", 0.937, 0.3457, 0.7379], ["Ga", 0.3833, 0.4634, 0.6046], ["O", 0.954, 0.9636, 0.4947], ["O", 0.7432, 0.9736, 0.7478], ["O", 0.9178, 0.528, 0.484], ["Ga", 0.0394, 0.4696, 0.9391], ["O", 0.1102, 0.1521, 0.6424], ["O", 0.2698, 0.061, 0.7649], ["Ga", 0.8211, 0.5942, 0.8987], ["Ga", 0.3355, 0.8822, 0.9173], ["O", 0.0341, 0.615, 0.7828], ["Ga", 0.0162, 0.9585, 0.8492], ["O", 0.0241, 0.064, 0.7478], ["N", 0.7067, 0.2474, 0.6415], ["Ga", 0.3764, 0.3772, 0.8073], ["O", 0.6774, 0.9514, 0.8268], ["N", 0.5022, 0.0967, 0.8102], ["O", 0.7258, 0.9906, 0.954], ["O", 0.7597, 0.4883, 0.8541], ["O", 0.5661, 0.5673, 0.7859], ["O", 0.8709, 0.7285, 0.6451], ["Ga", 0.2553, 0.2332, 0.6482], ["O", 0.3393, 0.427, 0.5508], ["N", 0.1045, 0.3139, 0.7479], ["O", 0.2018, 0.3854, 0.6679], ["O", 0.7617, 0.2375, 0.9701], ["O", 0.512, 0.1719, 0.9578], ["Ga", 0.3257, 0.7456, 0.6578], ["O", 0.0785, 0.6626, 0.4472], ["O", 0.1193, 0.3388, 0.9167], ["O", 0.6419, 0.1184, 0.8876], ["O", 0.6322, 0.7849, 0.7177], ["Ga", 0.7821, 0.8085, 0.6086], ["Ga", 0.1985, 0.6829, 0.5905], ["Ga", 0.787, 0.9828, 0.4985], ["N", 0.4567, 0.8508, 0.6375], ["N", 0.1781, 0.8162, 0.7638], ["Ga", 0.1789, 0.1307, 0.516], ["O", 0.2631, 0.7401, 0.4884], ["O", 0.9982, 0.1472, 0.9486], ["O", 0.5509, 0.1082, 0.6095], ["Ga", 0.387, 0.8321, 0.8297], ["O", 0.0926, 0.7325, 0.5463], ["O", 0.8682, 0.4323, 0.7813], ["O", 0.3404, 0.6014, 0.6294]]}, "definitions": "The barrier for holes is the channel's valence edge less the insulator's, and that for electrons is the insulator's conduction edge less the channel's. By our own rule, the glass's valence edge passes over one filled level for every 20 anions, which in oxides usually puts it 0.2 to 0.7 eV under the highest, and with nitrogen can put it further. Its conduction edge passes over up to as many empty levels that are spread over fewer than ten atoms.", "run_times": ["r²SCAN and HSE06 on the channel's crystal in our DFT code (8 atoms): 44 s on 16 vCPUs (Intel Xeon).", "melt, quench and vibrations of the glass with PET-MAD, 6 runs (123 atoms): 1,016 to 3,246 s each on 4 vCPUs (AMD EPYC, Intel Xeon).", "r²SCAN relaxation of the glass in our DFT code, 6 runs (123 atoms): 162 to 761 s each on 16 vCPUs (AMD EPYC, Intel Xeon).", "levels of the glass in our DFT code, once with HSE06 and twice with dielectric-dependent PBE0, 6 runs (123 atoms): 412 to 1,396 s each on 16 vCPUs (AMD EPYC, Intel Xeon).", "melt and quench of the insulator on the channel with PET-MAD, 10 runs (254 atoms): 1,051 to 1,537 s each on 16 vCPUs (AMD EPYC).", "r²SCAN relaxation of the stack in our DFT code, 10 runs (254 atoms): 310 to 582 s each on 16 vCPUs (AMD EPYC, Intel Xeon)."]}